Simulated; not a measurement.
{"formula": "SrCuSn3", "space_group": "I4mm", "property": "Mössbauer parameters", "of": {"nucleus": "119Sn"}, "method": {"name": "r²SCAN", "program": "dft", "known_error": "In our tests its isomer shifts missed 27 measured ones by 0.12 mm/s on average, and its splittings were typically a quarter off, and too large for tin(II)."}, "notes": ["The parameters are for atoms at rest. Velocities are for the γ ray of 23.87 keV. The splitting has the sign of eQVzz, for the excited level's tabulated quadrupole moment Q of −132 mb (Stone, IAEA, INDC(NDS)-0833, 2021). A site's number counts its element's sites in the structure's order.", "The isomer shift is against CaSnO₃ or SnO₂, from the density at the nucleus by a straight line that is fitted to the measured shifts of 27 sites. How well it ranks similar crystals hasn't been tested.", "Spin–orbit coupling is left out, which can move the gradients at and beside Sn. In our tests it moved some heavy elements' by next to nothing, and Bi's in Bi₂Se₃ by over half.", "The remaining notes are on the crystal's structure and ground state.", "r²SCAN puts grey tin, the reference for Sn, about 0.1 eV per atom too far below white tin, the metal (against the real difference in Mehl et al., arXiv:2010.07168). So a metal's formation energy can be about 0.1 eV too high for each Sn atom, as our fit to measured intermetallics also finds, with a wide scatter. That changes its energy above the hull only where elemental Sn is a competing phase."], "values": {"sites": {"Sn1": {"isomer_shift_mm_per_s": 2.1, "quadrupole_splitting_mm_per_s": 0.66, "Vzz_1e21_V_per_m2": -7.95, "asymmetry": 0, "Vzz_axis": "along c (towards a neighbouring Cu)"}, "Sn2": {"isomer_shift_mm_per_s": 2.33, "quadrupole_splitting_mm_per_s": -1.22, "Vzz_1e21_V_per_m2": 14.2, "asymmetry": 0.42, "Vzz_axis": "at right angles to c"}}, "mean_isomer_shift_mm_per_s": 2.26}, "structure": {"cell": {"a": 4.873, "c": 10.909}, "sites": [["Sr", "2a", 0, 0, 0], ["Cu", "2a", 0, 0, 0.3496], ["Sn", "2a", 0, 0, 0.5852], ["Sn", "4b", 0, 0.5, 0.25]], "relaxed_in": "r²SCAN", "starting_structure": "a calculated one from the Open Quantum Materials Database"}, "ground_state": {"method": "r²SCAN", "program": "dft", "energy_above_hull_meV_per_atom": 36, "magnetic_order": "none"}, "notes_on_the_results": {"notes": ["By Löwdin's projections, Sn1's valence shell holds 1.42 s and 2.80 p electrons, of which the p orbital along the axis of Vzz holds 1.01 electrons, and the two across it 0.90 each on average; Sn2's valence shell holds 1.52 s and 2.73 p electrons, of which the p orbital along the axis of Vzz holds 0.75 electrons, and the two across it 0.99 each on average. These counts move charge from anions to cations, so they compare only between sites with like neighbours, and to about 0.03 electron. In our tests such counts followed large changes of a gradient, but not always those of about 10%. In a few test crystals an s electron was worth about +3.6 mm/s of shift, and a p electron −0.4.", "The remaining notes are on the crystal's structure and ground state.", "Another structure of this formula, one from Alexandria in space group Cmcm, lies 27 meV per atom below the crystal."]}, "run_times": {"this_property": ["r²SCAN single point with electric field gradients, 2 runs (5 atoms): 30 s (1,600 k-points) and 51 s (3,200 k-points) on 4 vCPUs (AMD EPYC).", "r²SCAN single point (5 atoms, 800 k-points): 24 s on 4 vCPUs (AMD EPYC).", "Together these used 7.0 vCPU-minutes."]}}